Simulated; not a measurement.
{"formula": "Li2ScBr5", "space_group": "Cm", "property": "spin–orbit splittings at the band edges", "method": {"name": "r²SCAN with spin–orbit coupling", "program": "dft", "known_error": "In our tests on 11 semiconductors with no atom heavier than tellurium, r²SCAN's split-off energies were typically 5% under the measured ones (in Carrier and Wei, arXiv:cond-mat/0403409), while its gaps are usually too narrow, and its spin splittings have had only one test against measurement (Sakano et al., arXiv:1205.3005)."}, "notes": ["The bands, and so the gap, were made self-consistent with spin–orbit coupling, with no atom moved.", "Coordinates of k are in the reciprocal axes of the conventional cell.", "The remaining notes are on the crystal's structure and ground state.", "The gap of a halide in r²SCAN+rVV10 is typically 25 to 35% too narrow, by our tests."], "structure": {"cell": {"a": 11.054, "b": 8.194, "c": 6.638, "beta": 118.85}, "sites": [["Li", "4b", 0, 0.2218, 0], ["Sc", "2a", 0.1974, 0, 0.7672], ["Br", "2a", 0.0996, 0, 0.3272], ["Br", "2a", 0.444, 0, 0.7992], ["Br", "2a", 0.9394, 0, 0.6924], ["Br", "4b", 0.2605, 0.2536, 0.0164]], "relaxed_in": "r²SCAN+rVV10", "starting_structure": "a calculated one from the Alexandria database"}, "values": {"r²SCAN_gap_without_the_coupling_eV": 3.67, "r²SCAN_gap_with_the_coupling_eV": 3.6, "valence_top_at": "near k = (0, 0, 0.08)", "conduction_bottom_at": "near k = (1, 0.33, −0.5)", "valence_spin_splitting_meV": 34, "valence_spin_splitting_coefficient_α_eV_Å": 0.21, "conduction_spin_splitting_meV": 22}, "ground_state": {"method": "r²SCAN+rVV10", "program": "dft", "energy_above_hull_meV_per_atom": 115, "magnetic_order": "none"}, "notes_on_the_results": {"notes": ["Without the coupling, neither edge is a threefold level that lies clear of the other bands, so no split-off energy is given.", "Spins at the valence edge: the band's two branches lie 34 meV apart. The edge lies 0.090 Å⁻¹ from Γ, where time reversal makes them meet, and 11 meV higher than the band there. Near Γ they part by 2αk, with a linear coefficient α of 0.21 eV Å roughly along [1 0 3], 0.10 along [0 1 0], and next to nothing at right angles to both. The spins mix Rashba's pattern with Dresselhaus's. Their component along any one axis makes up at most 84% of their squared length, with each direction of k weighted by its splitting squared. Rashba's pattern makes up 34% of the spins' squared length, with the same weights.", "Spins at the conduction edge: the band's two branches lie 22 meV apart, with their spins along [3 0 1]. The edge is a valley away from the k-points at which time reversal makes them meet, so it has no linear coefficient. Of such points the band comes nearest to the edge at the zone-boundary point k = (1, 0, −0.5), 15 meV higher, near which its branches part by 2αk, with α of 0.06 eV Å along [0 1 0] and next to nothing across it."]}, "run_times": {"this_property": ["r²SCAN single point, 2 runs (8 atoms): 7 s (36 k-points) and 24 s (144 k-points) on 4 vCPUs (Intel Xeon).", "r²SCAN single point with band energies, 3 runs (8 atoms, 36 k-points): from 15 s (bands at 15 k-points) to 21 s (bands at 87 k-points) on 4 vCPUs (Intel Xeon), summing to 55 s.", "r²SCAN+SOC single point with band energies (8 atoms, 36 k-points, with a search for the band edges over many further k-points): 19 s on 16 vCPUs (Intel Xeon).", "Together these used 11 vCPU-minutes."]}}